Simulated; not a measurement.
{"formula": "Sr2HgO2At2", "space_group": "C2/m", "property": "relaxed structure and formation energy", "method": {"name": "r²SCAN+rVV10", "program": "our DFT code", "known_error": "On compounds with a large volume per atom in our tests, it missed measured formation enthalpies by 0.06 eV per atom and volumes by 1.7% on average."}, "notes": ["A learned potential took the relaxation's first steps, and DFT finished it. No distortion of lower symmetry was looked for, except any that an order of spins or orbitals brings, so the crystal may be unstable against one.", "The values with spin–orbit coupling rest on a further run, with no atom moved. All the others leave it out. In our tests on six compounds, our DFT code and VASP differed by 0.01 eV per atom on average in the coupling's effect on the formation energy.", "The hull is built from a list of measured and predicted phases of these elements, in the same method. Most of those were relaxed by a learned potential and then loosely by DFT, which in a few left the potential's cell as it was.", "Our list of phases has no other structure of this formula, so none was compared.", "Nearly all the compounds of At from which the hull is built are copies of like elements' compounds, so a missing competing phase is likelier than usual.", "Spin–orbit coupling, left out unless a result names it, is strong in At. In our r²SCAN tests it raised four astatides' formation energies by 0.2 eV per At atom, lowered KAtF₄'s by as much, and narrowed the astatides' gaps by up to 0.9 eV.", "Astatine has no stable isotope, so this crystal is radioactive.", "The gap in r²SCAN+rVV10 is typically 20 to 30% too narrow, by our tests.", "With spin–orbit coupling a gap in r²SCAN+rVV10 is usually too narrow, so it needn't be nearer the real one than the gap without."], "values": {"formation_energy_eV_per_atom": -1.89, "energy_above_hull_meV_per_atom": 0, "band_gap_eV": 2.45, "gap_is_direct": false, "least_direct_gap_eV": 2.85, "density_g_per_cm3": 7.26, "volume_Å3_per_atom": 27.03, "magnetic_order": "none", "formation_energy_with_spin_orbit_eV_per_atom": -1.835, "band_gap_with_spin_orbit_eV": 1.8, "least_direct_gap_with_spin_orbit_eV": 2.19, "dimensions_of_bonding": 3, "is_polar": false, "nearest_neighbours_Å": {"Hg–O": 2.03, "Sr–O": 2.45, "Hg–At": 3.47}, "neighbours": {"Sr": "3 O (2 at 2.45 and 1 at 2.47 Å), 5 At (2 at 3.60, 1 at 3.61 and 2 at 3.85 Å), 3 Hg (2 at 3.71 and 1 at 3.78 Å) and 2 Sr at 3.77 Å [1 more At at 4.53 Å]", "Hg": "2 O at 2.03 Å (180° apart) and 4 At at 3.47 Å", "O": "1 Hg at 2.03 Å and 3 Sr (2 at 2.45 and 1 at 2.47 Å)", "At": "2 Hg at 3.47 Å and 5 Sr (2 at 3.60, 1 at 3.61 and 2 at 3.85 Å)"}, "lowest_mixture_of_other_formulas": [{"formula": "SrO", "space_group": "Fm-3m", "share_of_atoms": 0.571, "formation_energy_eV_per_atom": -3.043, "structure_is_from": "the Materials Project"}, {"formula": "HgAt2", "space_group": "P4_2/nmc", "share_of_atoms": 0.429, "formation_energy_eV_per_atom": -0.202, "structure_is_by_analogy": true}], "energy_above_that_mixture_meV_per_atom": -65}, "structure": {"cell": {"a": 12.215, "b": 4.249, "c": 8.741, "beta": 123.48}, "sites": [["Sr", "4i", 0.2023, 0, 0.7942], ["Hg", "2a", 0, 0, 0], ["O", "4i", 0.1871, 0, 0.0644], ["At", "4i", 0.4221, 0, 0.6396]], "relaxed_in": "r²SCAN+rVV10", "before_relaxation": {"source": "a guess, made by putting other elements into another crystal's structure, with its cell estimated from like compounds, by learned potentials and a fit to DFT's volumes", "space_group": "C2/m", "cell": {"a": 12.417, "b": 4.283, "c": 8.911, "beta": 123.09}, "sites": [["Sr", "4i", 0.2055, 0, 0.8008], ["Hg", "2a", 0, 0, 0], ["O", "4i", 0.1839, 0, 0.0604], ["At", "4i", 0.4205, 0, 0.6356]]}}, "notes_on_the_results": {"notes": ["Through its 3 O, Sr shares edges with 2 Sr, and corners with 2 Sr (Sr–O–Sr 120°). That count leaves out Hg and At.", "The formation energy is relative to fcc Sr (ferromagnetic in r²SCAN+rVV10, unlike the real metal; the moments lower that metal by about 8 meV per Sr atom), solid Hg, O₂ molecules and solid At₂ (a calculated form, as the solid has never been made).", "The relaxed crystal is itself among the listed phases, one built by analogy with a form of Sr₂HgO₂I₂.", "No moments survive from a start with parallel spins.", "The band gap is indirect, from the zone-boundary point k = (1, 0, 0) to Γ. The least direct gap lies at Γ. Here k is in the reciprocal axes of the conventional cell."]}, "run_times": {"relaxation_and_ground_state": ["The learned potential PET-MAD, first guess at the structure, which DFT may not use (7 atoms): 12 s on 4 vCPUs (AMD EPYC).", "Our DFT code, r²SCAN+rVV10 single point, 3 runs (7 atoms): from 14 s (36 k-points) to 43 s (48 k-points, spin-polarised) on 4 vCPUs (Intel Xeon), summing to 83 s.", "Our DFT code, r²SCAN+rVV10 relaxation (7 atoms, 48 k-points, 21 steps): 4.4 min on 4 vCPUs (Intel Xeon).", "Our DFT code, r²SCAN+rVV10 single point with band energies (7 atoms, 60 k-points, bands at 105 k-points): 11 s on 16 vCPUs (Intel Xeon).", "Our DFT code, r²SCAN+rVV10 single point with band energies (7 atoms, 60 k-points, bands at 19 k-points): 17 s on 4 vCPUs (Intel Xeon).", "Our DFT code, r²SCAN+rVV10+SOC single point with band energies, 2 runs (7 atoms, 36 k-points): 19 s (bands at 12 k-points) and 2.6 min (with a search for the band edges over many further k-points) on 16 vCPUs (Intel Xeon).", "Together these used 75 vCPU-minutes."]}}